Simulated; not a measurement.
{"formula": "NpGa3", "space_group": "Pm-3m", "property": "altermagnetism and spin splitting", "method": {"name": "r²SCAN", "program": "dft", "known_error": "Its classing of a given order agreed with a second analysis for all 137 antiferromagnets in our tests, so it is as sure as the calculated order and structure."}, "notes": ["These values belong to the calculated collinear order, which may well not be the real one, and another order would have others.", "The values leave out spin–orbit coupling.", "The remaining notes are on the crystal's structure and ground state.", "A real form can lie above another if it is made at high pressure or temperature. DFT can also misrank two forms, as r²SCAN puts rutile above anatase, and hcp Co above bcc.", "A partly filled 5f shell has several states in r²SCAN, and a calculation can end in one that is up to 0.1 eV per atom above the lowest, with another gap and another ranking of the magnetic orders. In our tests, r²SCAN's volumes for metals with moments on uranium, plutonium or americium ran from 6% too small to 15% too large.", "The moments on neptunium are the spins alone, without the orbital moment, which opposes the spin and is usually as large or larger. The real moments on neptunium, and their order, may be quite different, and in many such metals they vanish.", "DFT can miss strong correlation in the 5f bands of neptunium, so the real states at the Fermi level may be quite different.", "r²SCAN can give a metal moments that are too large, or that the real one lacks, and can choose the wrong order."], "structure": {"cell": {"a": 4.262}, "sites": [["Np", "1a", 0, 0, 0], ["Ga", "3c", 0, 0.5, 0.5]], "relaxed_in": "r²SCAN", "starting_structure": "a measured one from the Crystallography Open Database"}, "values": {"is_altermagnet": false, "largest_spin_moment_within_a_sphere_μB": 3.49}, "measured": ["Measured: ordered moment 1.56 μB (polycrystal, for Np, 237Np Mössbauer hyperfine field).", "Measured: ordered moment 1.5 μB (for Np, Mössbauer spectroscopy)."], "ground_state": {"method": "r²SCAN", "program": "dft", "energy_above_hull_meV_per_atom": 57, "magnetic_order": "antiferromagnetic"}, "notes_on_the_results": {"notes": ["In the calculated order, spins are opposed in 2/3 of the Np–Np pairs at 4.26 Å and in 2/3 at 6.03 Å. The real crystal's pattern can be another.", "It isn't an altermagnet, since a translation takes one spin's atoms to the other's, which makes the two spins' bands the same at every k-point. None of the orders that were searched is one.", "The remaining notes are on the crystal's structure and ground state.", "The crystal lies 57 meV per atom above another structure of this formula, one built by analogy in space group P6_3/mmc."]}}